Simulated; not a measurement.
{"formula": "SiC", "space_group": "P3m1", "property": "elastic stiffness", "method": {"name": "r²SCAN, from the stresses under strains of about 1% with the atoms relaxed, at 0 K", "program": "our DFT code", "known_error": "In our tests of r²SCAN on semiconductors and insulators without moments, the bulk modulus was typically 6% from the measured one (167 crystals), and the shear modulus 4%, mostly too high (57)."}, "notes": ["The constants are the independent ones, in Voigt's notation, with x along a and y in the plane of a and b.", "The first three moduli are a polycrystal's, as Hill's means of Reuss's and Voigt's bounds, and they give the sound speeds and the Debye temperature. The hydrostatic bulk modulus is a single crystal's, in the limit of zero pressure. The minimum conductivity is Cahill's estimate of what vibrations alone would carry in the same solid fully disordered, at high temperature, and isn't the crystal's.", "An elastically stable crystal can still have unstable vibrations.", "The remaining notes are on the crystal's structure and ground state.", "The gap in r²SCAN is typically 20 to 30% too narrow, by our tests."], "caution": "The crystal's structure or ground state is in some doubt; see the notes after the results.", "structure": {"cell": {"a": 3.078, "c": 47.85}, "sites": [["Si", "1a", 0, 0, 0], ["Si", "1a", 0, 0, 0.1053], ["Si", "1a", 0, 0, 0.2106], ["Si", "1a", 0, 0, 0.3159], ["Si", "1a", 0, 0, 0.5264], ["Si", "1a", 0, 0, 0.6842], ["Si", "1a", 0, 0, 0.8947], ["Si", "1b", "1/3", "2/3", 0.0527], ["Si", "1b", "1/3", "2/3", 0.2632], ["Si", "1b", "1/3", "2/3", 0.4211], ["Si", "1b", "1/3", "2/3", 0.6316], ["Si", "1b", "1/3", "2/3", 0.7368], ["Si", "1b", "1/3", "2/3", 0.8421], ["Si", "1c", "2/3", "1/3", 0.1579], ["Si", "1c", "2/3", "1/3", 0.3684], ["Si", "1c", "2/3", "1/3", 0.4737], ["Si", "1c", "2/3", "1/3", 0.579], ["Si", "1c", "2/3", "1/3", 0.7895], ["Si", "1c", "2/3", "1/3", 0.9474], ["C", "1a", 0, 0, 0.0395], ["C", "1a", 0, 0, 0.1447], ["C", "1a", 0, 0, 0.25], ["C", "1a", 0, 0, 0.3553], ["C", "1a", 0, 0, 0.5659], ["C", "1a", 0, 0, 0.7238], ["C", "1a", 0, 0, 0.9342], ["C", "1b", "1/3", "2/3", 0.0922], ["C", "1b", "1/3", "2/3", 0.3028], ["C", "1b", "1/3", "2/3", 0.4607], ["C", "1b", "1/3", "2/3", 0.671], ["C", "1b", "1/3", "2/3", 0.7763], ["C", "1b", "1/3", "2/3", 0.8816], ["C", "1c", "2/3", "1/3", 0.1975], ["C", "1c", "2/3", "1/3", 0.4079], ["C", "1c", "2/3", "1/3", 0.5132], ["C", "1c", "2/3", "1/3", 0.6185], ["C", "1c", "2/3", "1/3", 0.8291], ["C", "1c", "2/3", "1/3", 0.987]], "relaxed_in": "r²SCAN", "starting_structure": "a measured one from the Crystallography Open Database"}, "values": {"bulk_modulus_GPa": 228, "shear_modulus_GPa": 202, "young_modulus_GPa": 469, "poisson_ratio": 0.16, "elastically_stable": true, "elastic_constants_GPa": {"C11": 525, "C12": 109, "C13": 51.3, "C33": 575, "C44": 173, "C14": 8.7}, "density_g_per_cm3": 3.22, "hydrostatic_bulk_modulus_GPa": 228, "bulk_modulus_bounds_GPa": [228, 228], "shear_modulus_bounds_GPa": [200, 205], "universal_anisotropy_index": 0.13, "bulk_over_shear_modulus": 1.12, "young_moduli_along_x_y_z_GPa": [499, 499, 567], "linear_compressibilities_along_x_y_z_per_TPa": [1.46, 1.46, 1.48], "longitudinal_sound_speed_km_per_s": 12.4, "transverse_sound_speed_km_per_s": 7.93, "mean_sound_speed_km_per_s": 8.71, "debye_temperature_K": 1191, "minimum_lattice_thermal_conductivity_W_per_m_K": 3.3}, "measured": ["Measured on SiC (3C, F-43m): Debye temperature 1200 K (quoted as acoustic-phonon Debye temperature, approximate).", "Measured on SiC (3C, F-43m): Debye temperature 1200 K.", "Measured on SiC (phase not stated): Poisson's ratio 0.19 (298 K).", "Measured on SiC (phase not stated): Poisson's ratio 0.16 (engineering ceramic).", "Measured on SiC (phase not stated): Poisson's ratio 0.17 (single crystal).", "Measured on SiC (phase not stated): Young's modulus 410 GPa (dense ceramic).", "Measured on SiC (phase not stated): Young's modulus 450 GPa (bulk form).", "Measured on SiC (phase not stated): Young's modulus 430 GPa.", "Measured on SiC (zinc-blende (B3, 3C), F-43m): bulk modulus 221 GPa (powder, 300 K, in situ synchrotron XRD).", "Measured on SiC (3C zinc blende, F-43m): bulk modulus 237 GPa (powder XRD in diamond anvil cell).", "Measured on SiC (phase not stated): bulk modulus 220 GPa (approximate).", "Measured on SiC (α, P63mc): density 3.2 g/cm³ (ceramic, sintered).", "Measured on SiC (moissanite (hexagonal), P63mc): density 3.2 g/cm³.", "Measured on SiC (α (hexagonal), P63mc): density 3.21 g/cm³.", "Measured on SiC (phase not stated): longitudinal speed of sound 12.5 km/s (macroscopically isotropic).", "Measured on SiC (phase not stated): longitudinal speed of sound 12200 m/s (ceramic, ultrasonic pulse-echo).", "Measured on SiC (phase not stated): shear modulus 190 GPa (ceramic).", "Measured on SiC (phase not stated): shear modulus 192 GPa (ceramic, armour-grade tile, density 3.154 g/cm3, ultrasonic).", "Measured on SiC (phase not stated): shear modulus 170 GPa (polycrystal, 298 K).", "Measured on SiC (phase not stated): transverse speed of sound 7.3 km/s.", "Measured on SiC (phase not stated): transverse speed of sound 7485 m/s (ceramic).", "Measured on SiC (phase not stated): transverse speed of sound 7.49 km/s."], "ground_state": {"method": "r²SCAN", "program": "our DFT code", "energy_above_hull_meV_per_atom": 0, "magnetic_order": "none"}, "notes_on_the_results": {"notes": ["The remaining notes are on the crystal's structure and ground state.", "Another structure of this formula is level with the crystal within the error of its estimate. The estimate rests on a stored DFT result in VASP's r²SCAN, shifted by a fit to the scale of our DFT code's r²SCAN. Only the shift depends on a structure that a learned potential relaxed."]}, "run_times": {"this_property": ["Our DFT code, r²SCAN relaxation in a fixed cell for the elastic constants (38 atoms, 100 k-points, 4 steps): 4 s on one H100 GPU.", "Our DFT code, r²SCAN relaxation in a fixed cell for the elastic constants, 3 runs (38 atoms, 100 k-points, 4 steps): 23 to 29 s each on 16 vCPUs (AMD EPYC), summing to 77 s.", "Together these used 21 vCPU-minutes and 4 s of an H100."]}}